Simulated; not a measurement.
{"conductor": "IrAl (CsCl type)", "space_group": "Pm-3m (221)", "shape": "a free-standing wire along [111]", "atoms_in_the_bare_cut's_repeat": "Al14Ir14", "nominal_diameter_nm_at_r²SCAN's_lattice": 0.96, "series": ["The wires of IrAl (CsCl type) along [111]"], "about": "The ballistic conductance counts the channels that are open along the current, with the atoms at rest. It's the most that this perfect periodic structure could pass, with ideal contacts, and isn't a resistivity: a real line conducts far less once it's longer than a mean free path, and roughness can scatter its surface's states most.", "method": "Plane-wave PAW DFT in VASP, in r²SCAN, PBEsol, RPBE and PBEsol+SOC, at 450 eV, with the datasets Al and Ir, about 11 Å of vacuum and no dipole correction. The structure is r²SCAN's, and in PBEsol and RPBE it's scaled evenly to that method's own bulk volume, without being relaxed again. PBEsol+SOC adds spin–orbit coupling to PBEsol's converged potential, without further self-consistency. The self-consistent run, which gives the work function, has a Gaussian smearing of 0.06 eV, and k-points that span 60 Å or more. In its fixed potential we took the bands and their slopes at 39 k-points in r²SCAN, on a mesh that is 3 times as fine near the Fermi level. Our own script then continued each level linearly across its cell of that mesh, found the chemical potential at 300 K, and averaged the number of open channels over the electrons' energies. The bulk's values are calculated likewise, along the same direction. The nominal diameter and cross-section are those of a cylinder that holds the conductor's atoms at the bulk's mean volume for an atom. The excess energy is at 0 K, over as much of the bulk crystal as its atoms make. 1 fΩ m² is 10⁻¹⁵ Ω m², and one quantum is 77.5 µS.", "structure_found_by": "Of the round cuts of about this diameter through the crystal, we took the one that breaks the fewest bonds for its girth and keeps near the formula, by a count of bonds and not by DFT. It keeps r²SCAN's bulk lattice along its axis, in the shortest repeat. PBEsol relaxed all its atoms, both as cut and from a shaken start with no symmetry. The shaken one ended no lower, to within 9 meV, so r²SCAN then relaxed the other. Longer repeats and other packings weren't searched, so it needn't be the lowest form, and a real wire might reconstruct or break up. r²SCAN's relaxation has 0.1 eV of smearing, and k-points that span 40 Å or more. With those it also tried a start with parallel moments and one with mixed signs. No moment of 0.1 μB stayed that lowers the cell by 3 meV. r²SCAN's final run at that structure had no spin and a conductance along [111] of 0.438 per fΩ m². Another start ended 9 meV lower, with a largest moment of 0.12 μB and a conductance along [111] of 0.396 per fΩ m². On k-points that span 150 Å, a new start gained 8.6 meV at best. We then relaxed it once more, from that other start, with those k-points and the final run's smearing, and with each stage taking the last one's density. It then lay 9 meV below the first of those two states. The results are all at this last structure, where the other methods start from its moments, and take a start from larger ones only if it ends over 3 meV lower. Another magnetic order may be lower still.", "tests": "Our sums gave free electrons' exact conductance within 1% in one, two and three dimensions, but they can miscount at a node or a small gap, usually upwards, unless the mesh there is very fine. Several metals' bulk conductances are within about 1% of those that a second code, our DFT code, gave by another method, and CoSi's and CuAl2's within 3%. A finer mesh moved most tested bulks' by at most about 1%. In six wires, of Cu, Ru, Mo, NiAl, CoSi and NbAs, a cutoff of 600 eV, 5 Å more vacuum or denser k-points in the self-consistent run moved r²SCAN's conductance by at most 1.3%, its excess energy by 0.2% and its work function by 0.09 eV (2%). Two other settings matter more. ", "lab_check": "The conductance hasn't been checked against measurements. The work functions missed our check, on 24 clean faces of ten elements, in films of 1.5 nm or more, against Derry, Kern and Worth's recommended values (as arXiv:1902.07811 quotes them). On average r²SCAN's were 0.28 eV (5.9%) off, PBEsol's 0.20 eV (4.2%) and RPBE's 0.41 eV (8.7%), mostly too low, where our mark was 5%. Their changes between faces were 38 to 43% off, against a mark of 35%, though about 89% had the right sign.", "doubts": ["Some of these results are doubtful; see the notes after them."], "results": {"r²SCAN": {"ballistic_conductance_along": {"[111]": {"in_quanta_of_2e2_over_h": 3.68, "per_area_of_the_cross_section_per_fOhm_m2": 0.394, "the_bulk's_per_fOhm_m2": 0.308, "over_the_bulk's": 1.28, "quanta_with_the_chemical_potential_shifted_by_eV": {"-0.2": 5.5, "-0.1": 5.35, "+0.1": 3.66, "+0.2": 4.1}, "percent_in_the_up_spin": 26, "conductivity_over_the_bulk's_if_all_states_had_one_lifetime": 0.531}}, "density_of_states_at_the_chemical_potential_per_eV_and_atom_of_the_conductor": 0.414, "the_bulk's_density_of_states": 0.181, "work_function_eV": 4.89, "excess_energy_eV_per_atom": 0.911, "excess_energy_per_nominal_surface_J_m2": 2.61, "moments_in_the_atoms'_spheres_muB": {"least": 0.0, "most": 0.12, "sum": 0.82}}, "PBEsol": {"lengths_scaled_by": 0.9989, "ballistic_conductance_along": {"[111]": {"in_quanta_of_2e2_over_h": 4.0, "per_area_of_the_cross_section_per_fOhm_m2": 0.429, "the_bulk's_per_fOhm_m2": 0.325, "over_the_bulk's": 1.32, "quanta_with_the_chemical_potential_shifted_by_eV": {"-0.2": 4.67, "-0.1": 6.54, "+0.1": 3.17, "+0.2": 4.34}, "conductivity_over_the_bulk's_if_all_states_had_one_lifetime": 0.481}}, "density_of_states_at_the_chemical_potential_per_eV_and_atom_of_the_conductor": 0.675, "the_bulk's_density_of_states": 0.194, "work_function_eV": 4.92, "excess_energy_eV_per_atom": 0.927, "excess_energy_per_nominal_surface_J_m2": 2.66, "moments_in_the_atoms'_spheres_muB": "none"}, "RPBE": {"lengths_scaled_by": 1.0122, "ballistic_conductance_along": {"[111]": {"in_quanta_of_2e2_over_h": 3.9, "per_area_of_the_cross_section_per_fOhm_m2": 0.407, "the_bulk's_per_fOhm_m2": 0.325, "over_the_bulk's": 1.25, "quanta_with_the_chemical_potential_shifted_by_eV": {"-0.2": 4.28, "-0.1": 6.29, "+0.1": 3.14, "+0.2": 4.63}, "conductivity_over_the_bulk's_if_all_states_had_one_lifetime": 0.46}}, "density_of_states_at_the_chemical_potential_per_eV_and_atom_of_the_conductor": 0.692, "the_bulk's_density_of_states": 0.21, "work_function_eV": 4.73, "excess_energy_eV_per_atom": 0.769, "excess_energy_per_nominal_surface_J_m2": 2.15, "moments_in_the_atoms'_spheres_muB": "none"}, "PBEsol+SOC": {"lengths_scaled_by": 0.9989, "ballistic_conductance_along": {"[111]": {"in_quanta_of_2e2_over_h": 2.84, "per_area_of_the_cross_section_per_fOhm_m2": 0.305, "the_bulk's_per_fOhm_m2": 0.311, "over_the_bulk's": 0.981, "quanta_with_the_chemical_potential_shifted_by_eV": {"-0.2": 3.43, "-0.1": 2.97, "+0.1": 3.14, "+0.2": 2.61}, "conductivity_over_the_bulk's_if_all_states_had_one_lifetime": 0.326}}, "density_of_states_at_the_chemical_potential_per_eV_and_atom_of_the_conductor": 0.606, "the_bulk's_density_of_states": 0.198}}, "agreement_on_the_conductance_per_area": {"[111]": {"range_across_methods_as_percent_of_their_mean": 32, "it_is": "within 3% of the bulk's in at least one method"}}, "inside_the_wire": {"about": "In r²SCAN. The shares of the conductance along [111] weigh each state by its projections on the atoms' spheres, which favour d orbitals.", "a_bond_joins_atoms_of_the_ideal_cut_within_A": 3.11, "percent_of_the_bulk's_bonds_lost": 27, "mean_change_in_a_bond's_length_percent": -1.1, "widest_distance_across_between_nuclei_A": 8.5, "percent_of_atoms_that_lost_a_bond": 71, "percent_of_the_conductance_on_those": 82}, "structure_in_r²SCAN": {"repeat_A": [[5.1858, 0.0, 0.0]], "currents'_directions": {"[111]": [1.0, 0.0, 0.0]}, "atoms_A": [["Ir", -0.08, 5.55, 7.535], ["Al", 2.495, 5.571, 7.498], ["Ir", 1.809, 4.35, 9.612], ["Al", 4.419, 4.329, 9.648], ["Ir", 3.458, 6.663, 9.563], ["Al", 0.865, 6.717, 9.594], ["Ir", 3.458, 3.237, 7.585], ["Al", 0.865, 3.183, 7.554], ["Ir", 1.549, 4.39, 5.433], ["Al", 4.159, 4.382, 5.277], ["Ir", 1.549, 7.95, 7.489], ["Al", 4.159, 8.089, 7.417], ["Al", 0.686, 6.789, 5.388], ["Ir", 3.293, 6.706, 5.532], ["Ir", 0.178, 5.51, 11.714], ["Al", 2.754, 5.518, 11.87], ["Ir", 0.178, 1.951, 9.659], ["Al", 2.754, 1.812, 9.73], ["Ir", -0.141, 8.982, 9.579], ["Ir", 3.623, 3.194, 11.615], ["Ir", -0.141, 2.063, 5.584], ["Al", 2.494, 9.103, 9.509], ["Al", 2.494, 2.064, 5.444], ["Al", 1.045, 3.111, 11.759], ["Ir", 1.869, 7.837, 11.563], ["Al", 4.419, 7.836, 11.703], ["Ir", 1.869, 0.917, 7.568], ["Al", 4.419, 0.797, 7.639]], "their_moments_muB": [0.08, 0.0, 0.08, 0.0, 0.05, 0.0, 0.05, 0.0, 0.06, 0.0, 0.06, 0.0, 0.0, 0.12, 0.06, 0.0, 0.06, 0.0, 0.02, 0.12, 0.02, 0.0, 0.0, 0.0, 0.02, 0.0, 0.02, 0.0]}, "notes_on_the_results": {"doubts": ["It has moments in r²SCAN, unlike the bulk in these runs. r²SCAN tends to overestimate a metal's moments, so they may be too large or spurious.", "The methods differ by over half on the largest moment, which is part of their spread.", "In r²SCAN two starts ended in different states of the spins, and this is the lowest that we found.", "In PBEsol and RPBE the conductance changes by over half within 0.1 eV of the chemical potential, so a small error in the levels would move it much."]}, "run_times": ["r²SCAN relaxation of a bulk crystal, in VASP, 2 runs (2 atoms): 14 to 30 s each on 16 vCPUs (AMD EPYC, Intel Xeon).", "r²SCAN bands of a bulk crystal, in VASP (2 atoms): 259 s on 16 vCPUs (AMD EPYC).", "PBEsol relaxation of a bulk crystal, in VASP, 2 runs (2 atoms): 6 to 9 s each on 16 vCPUs (AMD EPYC, Intel Xeon).", "PBEsol bands of a bulk crystal, in VASP (2 atoms): 107 s on 16 vCPUs (AMD EPYC).", "RPBE relaxation of a bulk crystal, in VASP, 2 runs (2 atoms): 5 to 11 s each on 16 vCPUs (Intel Xeon).", "RPBE bands of a bulk crystal, in VASP (2 atoms): 81 s on 16 vCPUs (AMD EPYC).", "PBEsol bands with spin–orbit coupling of a bulk crystal, in VASP (2 atoms): 202 s on 16 vCPUs (Intel Xeon).", "PBEsol relaxation of a wire, in VASP, 2 runs (28 atoms): 489 to 2,415 s each on 32 vCPUs (AMD EPYC).", "r²SCAN relaxation of a wire, in VASP (28 atoms): 516 s on 32 vCPUs (Intel Xeon).", "r²SCAN single point of a wire, in VASP, 7 runs (28 atoms): 450 to 4,900 s each on 32 vCPUs (AMD EPYC, Intel Xeon).", "r²SCAN bands of a wire, in VASP, 2 runs (28 atoms): 1,301 to 3,476 s each on 32 vCPUs (AMD EPYC).", "r²SCAN single point of a bulk crystal, in VASP (2 atoms): 53 s on 16 vCPUs (AMD EPYC).", "PBEsol bands of a wire, in VASP, 2 runs (28 atoms): 849 to 1,366 s each on 32 vCPUs (AMD EPYC).", "PBEsol single point of a bulk crystal, in VASP (2 atoms): 33 s on 16 vCPUs (AMD EPYC).", "RPBE bands of a wire, in VASP, 2 runs (28 atoms): 581 to 1,565 s each on 32 vCPUs (AMD EPYC).", "RPBE single point of a bulk crystal, in VASP (2 atoms): 32 s on 16 vCPUs (AMD EPYC).", "PBEsol bands with spin–orbit coupling of a wire, in VASP, 2 runs (28 atoms): 2,350 to 3,405 s each on 32 vCPUs (AMD EPYC).", "r²SCAN relaxation and then bands of a wire, in VASP (28 atoms): 5,403 s on 32 vCPUs (AMD EPYC).", "PBEsol single point of a wire, in VASP (28 atoms): 335 s on 32 vCPUs (Intel Xeon).", "RPBE single point of a wire, in VASP (28 atoms): 305 s on 32 vCPUs (Intel Xeon)."]}